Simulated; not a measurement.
{"material": "amorphous SiO₂/largely crystalline HfO₂ with an oxide layer of 50% Ag and 50% Dy", "family": "dipole layers between amorphous silica and largely crystalline hafnia", "design": {"dopant": "Ag", "codopant": "Dy", "share": 50}, "added_cations_1e14_per_cm2": {"Ag": 3.63, "Dy": 3.63}, "method": "Learned potentials made this structure. NEP89 quenched the two films, and PET-MAD relaxed them, and then, with every mass set to 25 u, melted the middle of the stack at 5000 K, held it at 3200 K for 4.5 ps, cooled it to 1400 K in 9 ps and then to 100 K, and relaxed it. r²SCAN in our DFT code at 500 eV (PAW, Γ point, dipole correction) then relaxed it for up to 12 steps, towards 0.12 eV/Å. Atoms tagged 0 stayed where the potentials put them, and those tagged 2 moved as one body. The undoped stacks' and crystalline oxides' values were calculated beforehand in our DFT code, with the same PAW files. A threshold shift is the vacuum step of a blank, which is the same stack with a layer of HfO₂, less this stack's. The learned potential is poor for open 4f shells, so it melted Y in place of Dy, and only the DFT relaxation tells the two apart. There Dy is trivalent, with its 4f electrons held in the core, so their levels are left out of the gap.", "check_against_measurements": {"summary": "This method missed its check against measured shifts twice. At first, against the stack with no layer, only three of La, Al, Y, Mg and Sc had the right sign, where four were asked. The blank was brought in after that, and Ti, Ta, Sr and three lanthanides were tried, the last with Y standing in for them in the melt. Differences between layers were then 0.32 V off (root mean square), where 0.25 was allowed and predicting no change gives 0.44. Against the blank, ten of the 11 shifts were too negative, and two of the three measured as positive weren't reproduced. The most negative shift was about twice the largest reported for it, and for the four new elements with negative measured shifts, differences were no better than predicting none. So the check supports a large change's direction, and not its size. Most measured doses are unknown, and two values are inferred from abstracts. The other elements, and the gap, thickness and energy, are unchecked.", "properties": {"threshold shift": {"bar": "missed, with differences between layers 0.32 V off, where 0.25 was allowed and predicting no change gives 0.44, and two of three measured positive shifts not reproduced", "least_change_taken_as_resolved": "0.75 V"}}}, "limits": "There is no silicon channel, gate metal or fixed charge, and the layer was put at the interface by hand. The potentials have no explicit long-range electrostatics. PET-MAD's energies favour large dipoles more than r²SCAN's do, so it probably exaggerates differences between layers. The slab's free faces can set its gap. The melt's height is fixed by an assumed volume for each oxide, which the added thickness mostly repeats.", "caution": "Some of these results are doubtful; see the notes after them.", "zero_of_the_shifts": "The blank only adds HfO₂ to HfO₂, which should shift nothing, yet its vacuum step lies 0.26 ± 0.05 V from that of the stack with no layer, for an unknown cause. So the zero of these shifts is unsure by about that much, and those from the blank were mostly more negative than the measured ones.", "cells": 120, "threshold_shift_V": {"mean": -0.834, "standard_error": 0.084}, "added_thickness_angstrom": {"mean": 2.237, "standard_error": 0.025}, "slab_gap_r2SCAN_plus_HSE06_opening_eV": {"mean": 3.752, "standard_error": 0.054}, "energy_per_cation_from_crystalline_oxide_eV": {"mean": 0.006, "standard_error": 0.032}, "single_cells_shifts_V": [-0.81, -2.51, -0.73, -1.07, 0.05, -1.43, -2.06, -0.28, -2.0, -0.84, -0.6, -1.45, 0.12, -0.29, -0.76, -0.13, -2.03, -1.48, 0.18, -2.0, -0.49, -1.54, -0.3, -1.28, -0.61, -1.81, -1.76, -1.53, -1.33, -1.02, -2.4, -1.73, -0.62, -1.25, -1.1, 0.42, -1.61, -0.71, -1.55, 0.72, -2.1, -1.19, -1.16, -1.36, -1.03, 0.6, 1.1, -0.86, -1.1, -0.54, 0.48, -1.27, 1.11, -0.8, -0.76, -1.05, -0.21, -1.55, -0.17, 0.11, 0.96, -2.21, -2.28, -1.12, -0.2, -1.68, 1.58, -1.61, 0.84, 0.04, -0.01, -0.71, -1.91, -1.25, -1.66, -2.65, 0.11, -0.08, -1.09, 0.04, -1.73, 0.43, -2.16, -0.55, 0.26, -1.36, 0.53, -0.66, -1.72, -2.75, -0.79, -0.56, -1.17, -2.29, -0.64, -0.14, -1.69, 1.27, -0.4, -0.97, -0.32, -1.67, -0.16, -0.59, -1.68, -0.67, 0.32, 0.45, -2.15, -1.09, -2.15, -0.21, -0.84, -0.55, 0.4, 0.04, -0.76, -0.88, -0.59, -1.57], "report": "Means over 120 cells, each ± its standard error. Learned potentials melted, quenched and relaxed them, and r²SCAN relaxed their middles further.\nLeft out: 8 because an atom of the melt reached an outer face.\nThreshold shift from the blank: −0.83 ± 0.08 V. Single cells scatter by 0.92 V, with quartiles of −1.55, −0.83 and −0.19 V.\nThat is a dipole of −0.31 ± 0.03 D for each added cation, counted positive where the hafnia's side is positive.\nFrom the stack with no layer, the shift would be −0.57 ± 0.09 V. The check against measurements didn't settle which zero is better.\nFormal ionic charges on the same atoms, with no electronic screening, would give −1.42 ± 0.33 V from the blank.\nIn 3 of the cells, HSE06 at fixed atoms moves the shift by −0.06 ± 0.04 V. That isn't included.\nNo measured shift was compared for Ag.\nMeasured with Dy alone, in other stacks: about −0.25 V from a 1 nm cap, of which an unknown share reached the interface (Van Elshocht et al., Journal of Vacuum Science and Technology B 27, 209, 2009).\nAg: effective coordination number 3.1, with Ag–O bonds of 2.29 Å. Of its oxygens, 61% also bind Si and 46% Hf. Its depths have a standard deviation of 2.1 Å.\nDy: effective coordination number 5.1, with Dy–O bonds of 2.25 Å. Of its oxygens, 41% also bind Si and 65% Hf. Its depths have a standard deviation of 1.9 Å.\nAgainst the stack with no layer, Si–O–Si bridges change by −1.5 ± 0.2 a cell, and oxygens on just one Si by +3.1 ± 0.4. Against the blank, whose HfO₂ itself opens about two bridges, they change by +0.6 ± 0.2 and −1.1 ± 0.4.\nThickness added to the stack with no layer: +2.24 ± 0.03 Å. The melt was held 2.35 Å taller, by an assumed 32.3 Å³ for each added cation with its oxygen, so this thickness mostly repeats an input.\nGap of the whole slab: 3.75 ± 0.05 eV, against 5.09 in the blank. It is r²SCAN's mean of 2.63 eV, plus the 1.12 eV that HSE06 adds in 3 of the cells.\nIn r²SCAN the highest filled state lies 49% on Ag, 48% on O, with 7% in the two unmelted outer layers. In r²SCAN the lowest empty state lies 46% on O, 38% on Ag, 8% on Hf, 6% on Si, with 15% in the two unmelted outer layers. A state's shares are as our DFT code divides it among the atoms, and another division would give other shares.\nEnergy to take in a cation from Ag₂O (space group 224, relaxed in r²SCAN in VASP) and Dy₂O₃ (space group 206, relaxed in r²SCAN in VASP): +0.01 ± 0.03 eV. It includes what the fast quench leaves in the glass.\nThe learned potential is poor for open 4f shells, so it melted Y in place of Dy, and only the DFT relaxation tells the two apart. There Dy is trivalent, with its 4f electrons held in the core, so their levels are left out of the gap.\nr²SCAN's root mean square force on the melted atoms was 0.23 eV/Å before it relaxed them. The largest force left in a cell has a median of 0.11 eV/Å, and is at most 2.04.", "notes_on_the_results": {"known_limit": "Where our DFT code holds a lanthanide's 4f shell in the core, it uses pslibrary's PAW files with an added f projector. That projector was set by agreement with VASP, so a repeat in VASP isn't wholly independent. "}, "run_times": ["melt and quench of 2 cells with the learned potential PET-MAD, 64 runs (160 atoms): 2,062 to 4,887 s each on 4 vCPUs (AMD EPYC, Intel Xeon).", "r²SCAN relaxation in our DFT code, 120 runs (160 atoms): 135 to 909 s each on 16 vCPUs (AMD EPYC, Intel Xeon).", "HSE06 single point in our DFT code, 3 runs (160 atoms): 547 to 818 s each on 16 vCPUs (AMD EPYC)."]}